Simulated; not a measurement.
{"formula": "Pd2Te3", "space_group": "P-3m1", "property": "relaxed structure and formation energy", "method": {"name": "r²SCAN+rVV10", "program": "dft", "known_error": "On layered crystals in our tests, it missed measured formation enthalpies by 0.08 eV per atom and volumes by 1.9% on average. Its competing phases and elements may have used any of our builds. Put on one zero, their energies agreed within 0.13 meV per atom in nine of ten, but about one magnetic run in fifty ended in another state."}, "notes": ["A learned potential took the relaxation's first steps, and DFT finished it. No distortion of lower symmetry was looked for, except any that an order of spins or orbitals brings, so the crystal may be unstable against one.", "The values with spin–orbit coupling rest on a further run, with no atom moved. All the others leave it out.", "The hull is built from a list of measured and predicted phases of these elements, in the same method. Most of those were relaxed by a learned potential and then loosely by DFT, which in a few left the potential's cell as it was.", "In our tests the cohesive energies of 22 transition metals missed by 0.4 eV per atom on average, and a compound carries its elements' errors in proportion.", "The states at the Fermi level are averaged over about 0.1 eV.", "A label such as Pd1 counts that element's sites, in the structure's order.", "The formation energy is relative to fcc Pd (ferromagnetic in r²SCAN+rVV10, unlike the real metal; the moments lower that metal by about 10 meV per Pd atom) and trigonal Te."], "values": {"formation_energy_eV_per_atom": -0.346, "energy_above_hull_meV_per_atom": 13, "cohesive_energy_eV_per_atom": 3.63, "band_gap_eV": 0.0, "states_at_fermi_level_per_eV_per_atom": 0.51, "unenhanced_sommerfeld_coefficient_mJ_per_K2_per_mol_of_atoms": 1.2, "density_g_per_cm3": 8.52, "volume_Å3_per_atom": 23.22, "magnetic_order": "none", "formation_energy_with_spin_orbit_eV_per_atom": -0.338, "band_gap_with_spin_orbit_eV": 0.0, "states_at_fermi_level_with_spin_orbit_per_eV_per_atom": 0.53, "dimensions_of_bonding": 2, "is_polar": false, "nearest_neighbours_Å": {"Pd–Te": 2.72}, "neighbours": {"Pd1": "6 Te at 2.79 Å and 2 Pd at 2.93 Å [PdTe₆ octahedron, angles 86 to 94°]", "Pd2": "6 Te at 2.72 Å [PdTe₆ octahedron, angles 82 to 98°]", "Pd3": "6 Te (3 at 2.72 and 3 at 2.77 Å) and 1 Pd at 2.93 Å [PdTe₆ octahedron, angles 83 to 98°]", "Te1": "6 Pd (3 at 2.77 and 3 at 2.79 Å)", "Te2": "3 Pd at 2.72 Å", "Te3": "3 Pd at 2.72 Å"}, "lowest_mixture_of_other_formulas": [{"formula": "PdTe2", "space_group": "P-3m1", "share_of_atoms": 0.75, "formation_energy_eV_per_atom": -0.349, "structure_is_from": "the Materials Project"}, {"formula": "Pd3Te2", "space_group": "R32", "share_of_atoms": 0.25, "formation_energy_eV_per_atom": -0.389, "structure_is_from": "OQMD"}], "energy_above_that_mixture_meV_per_atom": 13}, "structure": {"cell": {"a": 4.097, "c": 15.978}, "sites": [["Pd", "1a", 0, 0, 0], ["Pd", "1b", 0, 0, 0.5], ["Pd", "2c", 0, 0, 0.1832], ["Te", "2d", "1/3", "2/3", 0.0926], ["Te", "2d", "1/3", "2/3", 0.4154], ["Te", "2d", "1/3", "2/3", 0.7331]], "relaxed_in": "r²SCAN+rVV10", "before_relaxation": {"source": "a calculated one from the Open Quantum Materials Database", "space_group": "P-3m1", "cell": {"a": 4.136, "c": 15.871}, "sites": [["Pd", "1a", 0, 0, 0], ["Pd", "1b", 0, 0, 0.5], ["Pd", "2c", 0, 0, 0.1846], ["Te", "2d", "1/3", "2/3", 0.0925], ["Te", "2d", "1/3", "2/3", 0.4146], ["Te", "2d", "1/3", "2/3", 0.731]]}}, "notes_on_the_results": {"notes": ["Through its 6 Te, Pd1 shares faces with 2 Pd, edges with 6 Pd, and corners with 12 Pd (Pd–Te–Pd 130°). Through its 6 Te, Pd2 shares edges with 6 Pd. Through its 6 Te, Pd3 shares a face with 1 Pd, edges with 6 Pd, and corners with 6 Pd (Pd–Te–Pd 130°).", "The strongest bonds, judged by their lengths, form layers, and the shortest contact between those is Te–Te at 3.35 Å.", "Only estimates put some other structures of this formula higher, so one may still be lower. They rest on stored DFT results in the DFT code's r²SCAN, shifted by a fit to the scale of the DFT code's r²SCAN+rVV10. Only the shift depends on structures that a learned potential relaxed. The nearest is in space group R-3m, and is estimated to lie about 15 meV per atom higher.", "The relaxed crystal is itself among the listed phases, one from OQMD.", "No lower state came from starting with parallel or opposed spins."]}, "run_times": {"relaxation_and_ground_state": ["The learned potential PET-MAD, first guess at the structure, which DFT may not use (10 atoms): 18 s on 4 vCPUs (AMD EPYC).", "r²SCAN+rVV10 single point, 3 runs (10 atoms): from 13 s (300 k-points, light settings) to 20 s (72 k-points, spin-polarised) on 4 vCPUs (AMD EPYC), summing to 47 s.", "r²SCAN+rVV10 single point, 8 runs (spin-polarised, light settings): from 7 s (10 atoms, 225 k-points) to 22 s (20 atoms, 150 k-points) on 16 vCPUs (AMD EPYC), summing to 90 s.", "r²SCAN+rVV10 relaxation, 2 runs (10 atoms): 13 s (225 k-points, 7 steps) and 15 s (576 k-points, 4 steps) on 16 vCPUs (AMD EPYC).", "r²SCAN+rVV10 single point with band energies (10 atoms, 225 k-points, bands at 115 k-points): 12 s on 16 vCPUs (AMD EPYC).", "r²SCAN+rVV10 single point with density of states (10 atoms, 98 k-points, 784-point k-mesh for the density of states): 8 s on 16 vCPUs (AMD EPYC).", "r²SCAN+rVV10+SOC single point with density of states (10 atoms, 98 k-points, 784-point k-mesh for the density of states): 25 s on 16 vCPUs (AMD EPYC).", "Together these used 48 vCPU-minutes."]}}